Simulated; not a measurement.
{"title": "The resistivity that CaSi's own point defects add", "method": "Plane-wave PAW DFT, at 570 eV with a Fermi–Dirac smearing of 0.1 eV. In a small cell of 64 sites, r²SCAN relaxed each defect from one or more shaken starts with no symmetry, and the lowest end was searched for lower electronic and magnetic states in each functional but LAK, which is run without spin, and only where r²SCAN finds no moment. A moment that gains under 0.01 eV is dropped. That form, and up to two within 0.2 eV of it, were then relaxed with their symmetry held in a large cell of 192 sites at the crystal's own lattice, which chose between them. The resistivity is that of a lone defect in the infinite metal, to all orders in the large cell's self-consistent potential (on 4×4×4 k-points), and is averaged over its equivalent sites and orientations. One at.% is one defect for each 100 of the crystal's atoms. For each self-interstitial (Ca and Si), one further start was the lowest form of our separate search, in which a learned potential proposed forms and DFT relaxed them. Its end was ranked in the large cell too, and is taken if it's lower by about 0.02 eV or more. PBEsol, RPBE and LAK take the same structure, scaled to their own volume of the crystal. It's the cold, dilute limit, with no phonons, clusters or Kondo effect, and with no spin–orbit coupling unless that is named.", "our tests": "In our r²SCAN tests on about ten symmetric defects in six good metals, a denser mesh or a smearing of 0.04 eV changed the resistivity by at most 2%, and a cell of half the size by at most 4% (or 5% for one very weak scatterer). On 28 impurities' places, about twice as many fresh starts of the same kinds found nothing lower by more than about 0.01 eV, but other kinds of start often did. The functionals' spread is no bound on the error.", "lab check": "This method passed its lab check on elemental metals. The main method differed from the measured residual resistivities of 67 solutes and vacancies, in 12 elemental metals, by 30% on average, where our limit for passing is 35%. The 6 vacancies were off by a factor of 1.6 on average (5 too high), and the 12 solutes in cobalt by a factor of 1.6 on average (11 too low). The worst was a magnetic solute, too low by a factor of 4.9 in r²SCAN, but within a quarter in three other functionals. The main method differed from 6 less certain values, among them Ru's only two, by a factor of 2.3 on average. We found no measurement for Rh, Ir or a compound.", "host": {"formula": "CaSi", "structure": "CrB type", "space group": "Cmcm (63)", "a, b and c in r²SCAN, Å": [4.542, 10.705, 3.899]}, "defects": [{"defect": "Ca between the sites", "the added resistivity in the dilute limit, in µΩ·cm per at.%, as a mean over directions": {"r²SCAN": 44.7, "PBEsol": 32.4, "RPBE": 35.2, "LAK": 57.9}, "the methods' range, as % of their mean": 60, "that resistivity along each axis, in r²SCAN": {"a": 41.2, "b": 67.4, "c": 25.6}, "that resistivity from the small cell, in r²SCAN": {"relaxed": 43.7}, "the relaxed defect, in r²SCAN": {"nearest atoms' distances from it, Å (and those of their sites in the perfect crystal)": ["2 Si at 2.73 (2.65)", "2 Ca at 2.75 (2.37)", "2 Ca at 2.83 (2.50)", "2 Si at 2.99 (3.09)", "1 Si at 3.22 (3.26)"], "largest move of a host atom, Å": 0.38, "swelling of the crystal at a fixed number of sites, Å³, from the stress": 22.8, "Bader charge, e": 1.0, "host atoms' median Bader charges, e": {"Ca": 1.33, "Si": -1.33}}, "search": {"starts": 3, "of which ended in this form": 3}}, {"defect": "Si between the sites", "the added resistivity in the dilute limit, in µΩ·cm per at.%, as a mean over directions": {"r²SCAN": 53.6, "PBEsol": 43.7, "RPBE": 45.6, "LAK": 63.5}, "the methods' range, as % of their mean": 38, "that resistivity along each axis, in r²SCAN": {"a": 41.4, "b": 91.8, "c": 27.5}, "that resistivity from the small cell, in r²SCAN": {"relaxed": 55.7}, "the relaxed defect, in r²SCAN": {"nearest atoms' distances from it, Å (and those of their sites in the perfect crystal)": ["1 Si at 2.18 (1.34)", "1 Ca at 2.50 (1.79)"], "largest move of a host atom, Å": 0.83, "swelling of the crystal at a fixed number of sites, Å³, from the stress": 30.2}, "search": {"starts": 3, "of which ended in this form": 1, "next lowest ends, in r²SCAN": [{"eV higher, in the large cell": 0.27, "nearest atoms": {"Si": 2, "Ca": 4}, "shortest distance, Å": 2.42}]}, "doubts": ["Some of these results are doubtful; see the notes after them."], "notes_on_the_results": {"doubts": ["A host atom has moved 0.83 Å from its site, so the method is less reliable for it."]}}, {"defect": "a vacancy on the Ca site", "the added resistivity in the dilute limit, in µΩ·cm per at.%, as a mean over directions": {"r²SCAN": 33.6, "PBEsol": 27.7, "RPBE": 28.5, "LAK": 42.5}, "the methods' range, as % of their mean": 45, "that resistivity along each axis, in r²SCAN": {"a": 34.7, "b": 46.5, "c": 19.6}, "that resistivity from the small cell, in r²SCAN": {"relaxed": 33.7, "with the host's atoms left on their sites": 33.6}, "the relaxed defect, in r²SCAN": {"nearest atoms' distances from the empty site, Å (and those of their sites in the perfect crystal)": ["4 Si at 3.12 (3.08)", "2 Si at 3.21 (3.17)", "1 Si at 3.25 (3.14)", "2 Ca at 3.41 (3.55)", "4 Ca at 3.74 (3.83)", "2 Ca at 3.86 (3.90)"], "largest move of a host atom, Å": 0.14, "swelling of the crystal at a fixed number of sites, Å³, from the stress": -2.2}, "search": {"starts": 1}}, {"defect": "a vacancy on the Si site", "the added resistivity in the dilute limit, in µΩ·cm per at.%, as a mean over directions": {"r²SCAN": 57.2, "PBEsol": 43.6, "RPBE": 50.7, "LAK": 72.4}, "the methods' range, as % of their mean": 51, "that resistivity along each axis, in r²SCAN": {"a": 41.1, "b": 102.0, "c": 28.3}, "that resistivity from the small cell, in r²SCAN": {"relaxed": 55.7, "with the host's atoms left on their sites": 63.3}, "the relaxed defect, in r²SCAN": {"nearest atoms' distances from the empty site, Å (and those of their sites in the perfect crystal)": ["2 Si at 2.45 (2.44)"], "largest move of a host atom, Å": 0.11, "swelling of the crystal at a fixed number of sites, Å³, from the stress": 3.1}, "search": {"starts": 1}}, {"defect": "Ca on the Si site", "the added resistivity in the dilute limit, in µΩ·cm per at.%, as a mean over directions": {"r²SCAN": 91.8, "PBEsol": 76.8, "RPBE": 74.5, "LAK": 106.0}, "the methods' range, as % of their mean": 36, "that resistivity along each axis, in r²SCAN": {"a": 86.8, "b": 132.0, "c": 56.5}, "that resistivity from the small cell, in r²SCAN": {"relaxed": 91.6, "with the host's atoms left on their sites": 128.0}, "the relaxed defect, in r²SCAN": {"nearest atoms' distances from it, Å (and those of their sites in the perfect crystal)": ["2 Si at 2.80 (2.60)", "1 Ca at 3.24 (2.88)", "4 Ca at 3.25 (3.03)", "2 Ca at 3.41 (3.36)"], "largest move of a host atom, Å": 0.36, "distance from the site's middle, Å": 0.26, "swelling of the crystal at a fixed number of sites, Å³, from the stress": 27.3, "Bader charge, e": 0.46, "host atoms' median Bader charges, e": {"Ca": 1.33, "Si": -1.33}}, "search": {"starts": 1}}, {"defect": "Si bound to a vacancy on the Ca site", "the added resistivity in the dilute limit, in µΩ·cm per at.%, as a mean over directions": {"r²SCAN": 56.9, "PBEsol": 48.7, "RPBE": 48.9, "LAK": 67.2}, "the methods' range, as % of their mean": 33, "that resistivity along each axis, in r²SCAN": {"a": 43.4, "b": 101.0, "c": 26.7}, "that resistivity from the small cell, in r²SCAN": {"relaxed": 57.5, "with the host's atoms left on their sites": 53.3}, "the relaxed defect, in r²SCAN": {"nearest atoms' distances from it, Å (and those of their sites in the perfect crystal)": ["1 Si at 2.50 (2.37)", "2 Si at 2.51 (2.40)"], "largest move of a host atom, Å": 0.22, "distance from the site's middle, Å": 0.99, "swelling of the crystal at a fixed number of sites, Å³, from the stress": -2.0, "Bader charge, e": -0.47, "host atoms' median Bader charges, e": {"Ca": 1.33, "Si": -1.33}}, "search": {"starts": 1}}], "off its composition": {"about": "The host's chemical potentials are those of dilute vacancies and antisites (and of any self-interstitials that were calculated) at a low temperature. An excess is held by the commonest of them, as long as that has under 2% of its sites at 400 °C. Near that limit, or near a switch, several defects share it. In our tests the given value was then up to 45% off at that limit, and up to severalfold or more at a switch. No second phase is allowed for, so a real compound may not get that far off its composition.", "energies of formation at the exact composition, eV": {"Ca between the sites": {"r²SCAN": 3.89, "PBEsol": 3.54, "RPBE": 3.78}, "Si between the sites": {"r²SCAN": 2.6, "PBEsol": 2.49, "RPBE": 2.38}, "a vacancy on the Ca site": {"r²SCAN": 1.42, "PBEsol": 1.58, "RPBE": 1.24}, "a vacancy on the Si site": {"r²SCAN": 1.42, "PBEsol": 1.58, "RPBE": 1.24}, "Ca on the Si site": {"r²SCAN": 3.56, "PBEsol": 3.53, "RPBE": 3.22}, "Si bound to a vacancy on the Ca site": {"r²SCAN": 2.33, "PBEsol": 1.94, "RPBE": 1.98}}, "an excess of Ca": {"is held by": {"r²SCAN": "a vacancy on the Si site", "PBEsol": "a vacancy on the Si site", "RPBE": "a vacancy on the Si site"}, "added resistivity in the dilute limit, µΩ·cm for each at.% more Ca": {"r²SCAN": 114.0, "PBEsol": 87.2, "RPBE": 101.0}}, "the switch for Si": "As the excess grows another defect takes it over, unless a second phase forms first. In equilibrium at 400 °C, with no vibrations, the fraction of their sites that each has at that switch is about 2e-04 in r²SCAN, 7e-10 in PBEsol and 2e-04 in RPBE.", "an excess of Si, below the switch": {"is held by": {"r²SCAN": "a vacancy on the Ca site", "PBEsol": "a vacancy on the Ca site", "RPBE": "a vacancy on the Ca site"}, "added resistivity in the dilute limit, µΩ·cm for each at.% more Si": {"r²SCAN": 67.2, "PBEsol": 55.4, "RPBE": 57.0}}, "an excess of Si, above the switch": {"is held by": {"r²SCAN": "Si bound to a vacancy on the Ca site", "PBEsol": "Si bound to a vacancy on the Ca site", "RPBE": "Si bound to a vacancy on the Ca site"}, "added resistivity in the dilute limit, µΩ·cm for each at.% more Si": {"r²SCAN": 56.9, "PBEsol": 48.7, "RPBE": 48.9}}}, "series": ["The resistivity of compounds for wiring that are off their composition", "The resistivity of self-interstitials in conductors for wiring", "The resistivity of vacancies in conductors for wiring", "The resistivity of antisites in conductors for wiring"], "structures, in r²SCAN": {"crystal": {"primitive vectors, Å": [[0.0, 0.0, -3.899], [-4.5422, 0.0, 0.0], [-2.2711, 5.3524, 0.0]], "atoms, Å": ["Ca -2.2711 3.8699 -2.9242", "Ca -4.5422 1.4825 -0.9747", "Si -2.2711 0.7349 -2.9242", "Si -4.5422 4.6175 -0.9747"], "supercell, in primitive vectors": [[0, -4, 0], [3, 1, 2], [-3, 1, 2]]}, "Ca between the sites": {"place in the crystal, Å": [-2.271, 2.525, -0.975], "nearest atoms, from there": ["Ca 0 0 0", "Si 0 -1.821 -2.034", "Si 0 -1.821 2.034", "Ca 0 1.56 -2.26", "Ca 0 1.56 2.26", "Ca 2.58 -1.157 0", "Ca -2.58 -1.157 0", "Si 2.21 2.012 0", "Si -2.21 2.012 0", "Si 0 -3.215 0", "Ca 0 4.283 0", "Ca 2.292 -1.024 -3.889", "Ca -2.292 -1.024 -3.889", "Ca 2.292 -1.024 3.889", "Ca -2.292 -1.024 3.889", "Si 2.281 3.569 1.964", "Si -2.281 3.569 1.964", "Si 2.281 3.569 -1.964", "Si -2.281 3.569 -1.964", "Ca 2.294 -4.03 1.954", "Ca -2.294 -4.03 1.954", "Ca 2.294 -4.03 -1.954", "Ca -2.294 -4.03 -1.954", "Si 2.303 2.127 -3.953", "Si -2.303 2.127 -3.953", "Si 2.303 2.127 3.953", "Si -2.303 2.127 3.953"]}, "Si between the sites": {"place in the crystal, Å": [-18.169, 13.981, -8.773], "nearest atoms, from there": ["Si 0 0 0", "Si 0 2.176 0", "Ca 0 -2.501 0", "Ca 2.173 0.604 1.875", "Ca -2.173 0.604 1.875", "Ca 2.173 0.604 -1.875", "Ca -2.173 0.604 -1.875", "Si 0 3.148 -2.111", "Si 0 3.148 2.111", "Si 2.299 -2.676 1.958", "Si -2.299 -2.676 1.958", "Si 2.299 -2.676 -1.958", "Si -2.299 -2.676 -1.958", "Si 0 1.429 -3.864", "Si 0 1.429 3.864", "Ca 0 -1.792 -3.76", "Ca 0 -1.792 3.76", "Ca -2.424 3.746 0", "Ca 2.424 3.746 0", "Si -4.516 1.362 0", "Si 4.516 1.362 0", "Si 2.372 -4.169 0", "Si -2.372 -4.169 0", "Ca -4.503 -1.819 0", "Ca 4.503 -1.819 0", "Ca 0 -4.893 -2.026", "Ca 0 -4.893 2.026"]}, "a vacancy on the Ca site": {"place in the crystal, Å": [-2.271, 3.87, -2.924], "nearest atoms, from there": ["Si 2.31 0.77 -1.954", "Si -2.31 0.77 -1.954", "Si 2.31 0.77 1.954", "Si -2.31 0.77 1.954", "Si 2.329 2.21 0", "Si -2.329 2.21 0", "Si 0 -3.25 0", "Ca 0 2.851 1.875", "Ca 0 2.851 -1.875", "Ca 2.21 -2.346 -1.901", "Ca -2.21 -2.346 -1.901", "Ca 2.21 -2.346 1.901", "Ca -2.21 -2.346 1.901", "Ca 0 0.01 -3.859", "Ca 0 0.01 3.859", "Ca -4.563 0.017 0", "Ca 4.563 0.017 0", "Si 0 -3.148 -3.887", "Si 0 -3.148 3.887", "Si 2.282 2.23 3.894", "Si -2.282 2.23 3.894", "Si 2.282 2.23 -3.894", "Si -2.282 2.23 -3.894", "Si 0 -4.665 1.969", "Si 0 -4.665 -1.969", "Si -4.525 -3.12 0", "Si 4.525 -3.12 0"]}, "a vacancy on the Si site": {"place in the crystal, Å": [-2.271, 0.735, -2.924], "nearest atoms, from there": ["Si 0 -1.392 2.013", "Si 0 -1.392 -2.013", "Ca 2.174 -2.165 0", "Ca -2.174 -2.165 0", "Ca 2.254 0.735 -2.021", "Ca -2.254 0.735 -2.021", "Ca 2.254 0.735 2.021", "Ca -2.254 0.735 2.021", "Ca 0 3.2 0", "Si 0 -0.016 -3.983", "Si 0 -0.016 3.983", "Si -4.47 0.001 0", "Si 4.47 0.001 0", "Si 2.258 3.862 -1.953", "Si -2.258 3.862 -1.953", "Si 2.258 3.862 1.953", "Si -2.258 3.862 1.953", "Ca 0 -4.572 1.975", "Ca 0 -4.572 -1.975", "Ca 0 3.13 -3.923", "Ca 2.237 -2.214 3.909", "Ca -2.237 -2.214 3.909", "Ca 2.237 -2.214 -3.909", "Ca -2.237 -2.214 -3.909", "Ca 0 3.13 3.923"]}, "Ca on the Si site": {"place in the crystal, Å": [-2.271, 0.735, -2.924], "nearest atoms, from there": ["Ca 0 0.258 0", "Si 0 -1.598 2.093", "Si 0 -1.598 -2.093", "Ca 2.283 -2.277 0", "Ca -2.283 -2.277 0", "Ca 2.399 0.799 -2.121", "Ca -2.399 0.799 -2.121", "Ca 2.399 0.799 2.121", "Ca -2.399 0.799 2.121", "Ca 0 3.496 0", "Si 0 -0.004 -3.912", "Si 0 -0.004 3.912", "Si -4.468 -0.021 0", "Si 4.468 -0.021 0", "Si 2.282 3.925 -1.965", "Si -2.282 3.925 -1.965", "Si 2.282 3.925 1.965", "Si -2.282 3.925 1.965", "Ca 0 3.126 -3.857", "Ca 0 3.126 3.857", "Ca 0 -4.63 1.976", "Ca 0 -4.63 -1.976", "Ca 2.259 -2.234 3.923", "Ca -2.259 -2.234 3.923", "Ca 2.259 -2.234 -3.923", "Ca -2.259 -2.234 -3.923"]}, "Si bound to a vacancy on the Ca site": {"place in the crystal, Å": [-2.271, 3.87, -2.924], "nearest atoms, from there": ["Si 0.965 0.238 0", "Si -2.337 0.769 -1.951", "Si -2.337 0.769 1.951", "Si 2.448 0.736 -1.96", "Si 2.448 0.736 1.96", "Si -2.361 2.209 0", "Si -0.026 -3.309 0", "Si 2.431 2.266 0", "Ca 0.022 2.789 1.816", "Ca 0.022 2.789 -1.816", "Ca 2.19 -2.297 -1.83", "Ca 2.19 -2.297 1.83", "Ca -2.218 -2.35 -1.896", "Ca -2.218 -2.35 1.896", "Ca 0.006 0.009 -3.836", "Ca 0.006 0.009 3.836", "Ca 4.557 -0.009 0", "Ca -4.571 0.018 0", "Si 0.001 -3.142 -3.868", "Si 0.001 -3.142 3.868", "Si -2.283 2.227 3.884", "Si -2.283 2.227 -3.884", "Si 2.268 2.259 3.886", "Si 2.268 2.259 -3.886", "Si -0.006 -4.688 1.977", "Si -0.006 -4.688 -1.977", "Si -4.536 -3.126 0"]}}, "run_times": ["r²SCAN relaxation of the perfect crystal (4 atoms): 26 s on 8 vCPUs (AMD EPYC).", "r²SCAN relaxations from several starts, without symmetry, in the DFT code, 8 runs (63 to 65 atoms): 264 to 1,016 s each on 16 vCPUs (AMD EPYC).", "r²SCAN search for lower electronic states in the DFT code, 6 runs (63 to 65 atoms): 174 to 1,299 s each on 16 vCPUs (AMD EPYC, Intel Xeon).", "PBEsol stresses of the perfect crystal, for its volume, in the DFT code (4 atoms): 43 s on 8 vCPUs (AMD EPYC).", "PBEsol search for lower electronic states in the DFT code, 6 runs (63 to 65 atoms): 138 to 173 s each on 16 vCPUs (AMD EPYC, Intel Xeon).", "RPBE stresses of the perfect crystal, for its volume, in the DFT code (4 atoms): 46 s on 8 vCPUs (AMD EPYC).", "RPBE search for lower electronic states in the DFT code, 6 runs (63 to 65 atoms): 154 to 213 s each on 16 vCPUs (AMD EPYC, Intel Xeon).", "r²SCAN relaxation, 7 runs (191 to 193 atoms): 310 to 871 s each on 16 vCPUs (AMD EPYC, Intel Xeon).", "r²SCAN residual resistivity in the DFT code, 15 runs (63 to 193 atoms): 73 to 1,402 s each on 16 vCPUs (AMD EPYC, Intel Xeon).", "PBEsol residual resistivity in the DFT code, 5 runs (191 to 193 atoms): 460 to 759 s each on 16 vCPUs (AMD EPYC).", "RPBE residual resistivity in the DFT code, 5 runs (191 to 193 atoms): 598 to 950 s each on 16 vCPUs (AMD EPYC, Intel Xeon).", "LAK stresses of the perfect crystal, for its volume, in the DFT code (4 atoms): 44 s on 8 vCPUs (AMD EPYC).", "LAK residual resistivity in the DFT code, in which at least one calculation stopped for want of memory, 6 runs: 100 to 377 s each on 16 vCPUs (AMD EPYC, Intel Xeon).", "LAK residual resistivity in the DFT code, 5 runs (191 to 193 atoms): 31 to 47 s each on one H200.", "r²SCAN single point on the perfect supercell in the DFT code, 2 runs (64 to 192 atoms): 20 to 140 s each on 16 vCPUs (AMD EPYC).", "PBEsol single point on the perfect supercell in the DFT code (192 atoms): 90 s on 16 vCPUs (AMD EPYC).", "RPBE single point on the perfect supercell in the DFT code (192 atoms): 97 s on 16 vCPUs (AMD EPYC).", "r²SCAN stresses of the perfect crystal, for its volume, in the DFT code (4 atoms): 25 s on 8 vCPUs (AMD EPYC).", "LAK residual resistivity in the DFT code (193 atoms): 38 s on one H100.", "r²SCAN residual resistivity in the DFT code, in which at least one calculation stopped for want of memory: 238 s on 16 vCPUs (AMD EPYC).", "r²SCAN residual resistivity in the DFT code (192 atoms): 31 s on one H200.", "PBEsol residual resistivity in the DFT code, in which at least one calculation stopped for want of memory: 224 s on 16 vCPUs (AMD EPYC).", "PBEsol residual resistivity in the DFT code (192 atoms): 27 s on one H200.", "RPBE residual resistivity in the DFT code, in which at least one calculation stopped for want of memory: 135 s on 16 vCPUs (AMD EPYC).", "RPBE residual resistivity in the DFT code (192 atoms): 31 s on one H200."]}